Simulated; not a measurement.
{"formula": "Fe2RhPt6", "space_group": "C2/m", "property": "Bader charges", "method": {"name": "r²SCAN, with Bader's analysis of the density", "program": "our DFT code", "known_error": "In our tests on over 100 crystals, our DFT code's and VASP's mean charges of an element differed by 0.01 e in the median, and by about 0.3 e at most, in perchlorates, where our DFT code's match a calculation with all the electrons."}, "notes": ["Sites are numbered by element in the order of the structure's list, and are given only where an element's atoms differ by 0.05 e or more.", "A Bader charge is not an oxidation state: in a salt it's usually smaller, and in an alloy it also counts how the atoms share the space.", "Our own script averages the atoms' charges, and gives any maximum of the density on a bond between two like atoms of a non-metal or metalloid to those atoms.", "Electrons between the atoms, as in an electride, count as an atom's unless the density has a maximum there.", "The values leave out spin–orbit coupling.", "The remaining notes are on the crystal's structure and ground state.", "r²SCAN puts the magnetic metals Cr, Fe and Co too low in energy beside many of their compounds, so one that has been made can seem unstable, most of all where that element is among its competing phases.", "The magnetic orders were compared without spin–orbit coupling, which is strong on Rh, and can change which is lowest.", "r²SCAN can give a metal moments that are too large, or that the real one lacks, and can choose the wrong order."], "structure": {"cell": {"a": 8.682, "b": 3.892, "c": 8.234, "beta": 108.88}, "sites": [["Fe", "4i", 0.335, 0, 0.7784], ["Rh", "2a", 0, 0, 0], ["Pt", "4i", 0.0051, 0, 0.6744], ["Pt", "4i", 0.3302, 0, 0.4448], ["Pt", "4i", 0.3342, 0, 0.1046]], "relaxed_in": "r²SCAN", "starting_structure": "a calculated one from the Alexandria database"}, "values": {"mean_charges_e": {"Fe": 0.97, "Rh": 0.03, "Pt": -0.33}, "charges_of_unlike_sites_e": {"Pt1": -0.32, "Pt2": -0.26, "Pt3": -0.41}, "mean_basin_volumes_Å3": {"Fe": 9.7, "Rh": 14.2, "Pt": 16.4}}, "ground_state": {"method": "r²SCAN", "program": "our DFT code", "energy_above_hull_meV_per_atom": 45, "magnetic_order": "ferromagnetic"}, "run_times": {"this_property": ["Our DFT code, r²SCAN single point with Bader charges (9 atoms, 810 k-points, spin-polarised): 74 s on 16 vCPUs (AMD EPYC)."]}}